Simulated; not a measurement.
{"formula": "YPdIn", "space_group": "P-62m", "property": "orbital make-up of the electronic states", "method": {"name": "r²SCAN, with Löwdin's projections of the states", "program": "our DFT code", "known_error": "In our tests on 61 crystals, our DFT code and VASP agreed within 0.05 eV on a centre and 1 point on a share nine times in ten, but another choice of orbitals often changes a share by 10 to 60% of itself, and typically moves a centre by 0.1 eV, or by 0.3 for an early metal's d and 0.7 for a metal's p."}, "notes": ["Our DFT code projects the states on free atoms' orbitals, made orthogonal by Löwdin's method, and our own script averages over energy, so counts and shares are approximate.", "A shell's centre is the mean energy of the middle 80% of its filled states, over all its element's atoms, and its marks are the means around their 10% and 90% points. Its count includes its share of the bonds, so a formally empty shell has one too.", "Energies are from the Fermi level, and states are counted down to −12 eV, or −17 for Y 4d, In 5s and In 5p. A shell may have gaps between its marks, so its centre is a mean and needn't be a level. Weight in a distant band can pull a mark far out, and the centre too.", "Densities of states are of both spins, and are converged to about 5%, except beside narrow peaks and in dips. Those at the Fermi level are averaged over about 0.1 eV, so beside a steep edge they take in its tail.", "The rest of the states lies in shells that aren't named, such as most elements' outer s, or in no orbital, as between the atoms. Most metals' empty p shells aren't projected on, so their neighbours' counts and shares take in part of that weight.", "The d shell of Y is wide enough to take in part of the neighbours' states, so its weight in the filled states and at the Fermi level can be too high.", "These states are calculated without spin–orbit coupling, which would split In 5p."], "caution": "The crystal's structure or ground state is in some doubt; see the notes after the results.", "values": {"filled_shells": {"Y 4d": {"electrons_per_atom": 2.0, "centre_eV": -2.22, "lower_mark_eV": -5.3, "upper_mark_eV": -0.2}, "Pd 4d": {"electrons_per_atom": 9.3, "centre_eV": -3.31, "lower_mark_eV": -4.1, "upper_mark_eV": -2.4}, "In 5s": {"electrons_per_atom": 1.1, "centre_eV": -5.81, "lower_mark_eV": -7.6, "upper_mark_eV": -1.8}, "In 5p": {"electrons_per_atom": 2.3, "centre_eV": -2.31, "lower_mark_eV": -5.2, "upper_mark_eV": -0.3}}, "states_at_the_fermi_level_per_eV_per_atom": 0.76, "mean_states_per_eV_per_atom_in_ranges_from_the_fermi_level": {"−1.5 to 0 eV": 0.52, "−0.3 to 0 eV": 0.7, "0 to 0.3 eV": 0.57, "0 to 1.5 eV": 0.42}, "shares_at_the_fermi_level_percent": {"Y 4d": 48, "In 5p": 34, "Pd 4d": 8, "In 5s": 1, "the rest": 10}, "states_at_the_fermi_level_per_eV_per_atom_of_its_element": {"Y 4d": 1.09, "Pd 4d": 0.18, "In 5s": 0.027, "In 5p": 0.77}}, "structure": {"cell": {"a": 7.698, "c": 3.816}, "sites": [["Y", "3f", 0.4078, 0, 0], ["Pd", "1a", 0, 0, 0], ["Pd", "2d", "1/3", "2/3", 0.5], ["In", "3g", 0.7409, 0, 0.5]], "relaxed_in": "r²SCAN", "starting_structure": "a calculated one from the Materials Project"}, "ground_state": {"method": "r²SCAN", "program": "our DFT code", "energy_above_hull_meV_per_atom": 0, "magnetic_order": "none"}, "notes_on_the_results": {"notes": ["Within 1.5 eV of the Fermi level the density of states, per eV and atom and averaged over about 0.1 eV, is highest (0.77) at −0.05 eV. It stays above half of that from −1.28 to +0.53 eV. Within 1.5 eV of the Fermi level it is lowest (0.24) at −1.45 eV.", "The remaining notes are on the crystal's structure and ground state.", "Learned potentials relaxed some other structures of this formula and put them higher, and DFT didn't calculate them, so one may still be lower."]}, "run_times": {"this_property": ["Our DFT code, r²SCAN single point with density of states (9 atoms, 324 k-points, 1,700-point k-mesh for the density of states): 21 s on 16 vCPUs (AMD EPYC)."]}}